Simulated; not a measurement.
{"formula": "Ca4MgPd3", "space_group": "I4/mcm", "property": "optical response and colour of a metal", "method": {"name": "r²SCAN", "program": "dft", "known_error": "In our tests on 21 metals, its reflectance near 633 nm missed the measured one by 4 percentage points in the median, but by 19 to 28 in copper, TiN and AuAl₂, and in an earlier test by 38 in VN."}, "notes": ["The spectrum is that of independent particles, without local fields or spin–orbit coupling. The free electrons' damping isn't calculated, but taken as 0.1 eV. The transitions between bands are smeared by 0.1 eV, and their lifetimes, which would smooth peaks and dips, are left out.", "A reflectance is a flat surface's at normal incidence, and the colour is that of its mirror reflection in daylight. They and ε are means over polarisations. The film is free-standing and has that mean ε, and the sunlight is AM1.5G. The sphere is far smaller than the wavelength, and a value for a range is a mean over photon energy.", "The lowest plasmon is taken as the first energy at which ε₁ rises through zero with an ε₂ under 2, or under 5 if that zero is sharp. The strongest peak of energy loss can lie far higher."], "structure": {"cell": {"a": 11.336, "c": 5.82}, "sites": [["Ca", "16k", 0.0826, 0.2176, 0], ["Mg", "4b", 0, 0.5, 0.25], ["Pd", "4a", 0, 0, 0.25], ["Pd", "8h", 0.1486, 0.6486, 0]], "relaxed_in": "r²SCAN", "starting_structure": "a calculated one from the Alexandria database"}, "values": {"unscreened_plasma_energy_of_free_electrons_eV": 2.95, "polarisation_of_plasmon_and_onset": "none, as they are those of the mean ε", "lowest_plasmon_eV": 7.38, "interband_onset_eV": null, "reflectance_percent": {"450 nm": 46, "550 nm": 57, "633 nm": 64, "650 nm": 65}, "permittivity_at_633_nm": {"ε1": -8.0, "ε2": 9.3}, "interband_ε2": {"0.5 eV": 90, "0.75 eV": 50, "1 eV": 32, "1.25 eV": 25, "1.5 eV": 20, "2 eV": 9.0, "3 eV": 6.3, "5 eV": 3.1}, "plasmonic_quality_−ε1/ε2_at_633_nm": 0.86, "colour_CIELAB": {"L*": 81, "a*": 1, "b*": 12, "C*": 12}, "sunlight_absorbed_by_an_opaque_piece_percent": 36, "daylight_through_a_10_nm_film_percent": 45, "width_of_hyperbolic_range_eV": 0.0, "absorption_of_a_small_sphere_in_water_um2_per_um3": {"400 to 700 nm": 34, "700 to 1350 nm": 5.7}, "mean_interband_ε2_from_800_to_2500_nm": 39}, "ground_state": {"method": "r²SCAN", "program": "dft", "energy_above_hull_meV_per_atom": 31, "magnetic_order": "none"}, "notes_on_the_results": {"notes": ["The free electrons' plasma energy is 2.95 eV (2.9 across c and 3.0 along c). With the transitions between bands, the lowest plasmon lies at 7.38 eV, where the mean ε₁ rises through zero and ε₂, with the free electrons' part, is 1.8. By axis, the lowest plasmons are: 7.33 eV (a zero at 3.44 eV is too damped) across c and 7.54 eV along c.", "The mean ε₂ of the transitions between bands is already over 1 at 0.3 eV, the lowest energy that is looked at, so no onset is given. A clear window, in which it stays under 1 just above the plasmon, is looked for only where the plasmon lies under 5 eV.", "At 633 nm, by axis, ε is −5.9 + 10i across c and −12 + 7.6i along c. Depending on the polarisation, it reflects 58% across c and 76% along c, a contrast of 19 points by the unrounded values.", "The absorption of a small sphere of it in water has no strong, clear peak between 0.5 and 5 eV, but rises to 126 μm² per μm³ by 5 eV. The sphere's plasmon needs ε₁ near −3.5 and a small ε₂.", "From 7.55 eV to 7.77 eV, ε₁ is negative for one polarisation and positive for another, and that is the widest of several such stretches. But to count as hyperbolic it has to be larger in size than ε₂ in both, and no such range is 0.05 eV wide. Within that stretch it comes nearest at 7.68 eV, where ε is −0.19 + 2.2i across c and 0.12 + 1.8i along c."]}, "run_times": {"this_property": ["r²SCAN single point with independent-particle optics (16 atoms, 160 k-points, 80-point k-mesh for the optics, 280 bands, k·p interpolation between the k-points): 3.5 min on 4 vCPUs (AMD EPYC)."]}}